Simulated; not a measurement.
{"formula": "Zr3PtS", "space_group": "Cmcm", "property": "electric field gradients and quadrupole couplings", "method": {"name": "r²SCAN", "program": "dft", "known_error": "In our tests on 74 crystals, 83 quadrupole couplings of various elements lay typically 10% from the measured ones, and within 25% four times in five, though small ones can be far off."}, "notes": ["The gradients are for atoms at rest. Vzz is the tensor's principal value of largest size. A coupling is the size of eQVzz/h, for the isotope's tabulated quadrupole moment Q (Stone, IAEA, INDC(NDS)-0833, 2021). A site's number counts its element's sites in the structure's order.", "Spin–orbit coupling is left out, which can move the gradients at and beside Pt. In our tests it moved some heavy elements' by next to nothing, and Bi's in Bi₂Se₃ by over half."], "caution": "Some of these results are doubtful; see the notes after them.", "structure": {"cell": {"a": 3.595, "b": 11.687, "c": 9.427}, "sites": [["Zr", "4c", 0, 0.0701, 0.25], ["Zr", "8f", 0, 0.3536, 0.0673], ["Pt", "4c", 0, 0.7472, 0.25], ["S", "4a", 0, 0, 0]], "relaxed_in": "r²SCAN", "starting_structure": "a calculated one from the Open Quantum Materials Database"}, "values": {"sites": {"Zr1": {"Vzz_1e21_V_per_m2": 2.59, "asymmetry": 0.8, "isotope": "91Zr", "quadrupole_coupling_size_MHz": 11.0, "highest_NQR_line_MHz": 3.01}, "Zr2": {"Vzz_1e21_V_per_m2": 2.08, "asymmetry": 0.83, "isotope": "91Zr", "quadrupole_coupling_size_MHz": 8.85, "highest_NQR_line_MHz": 2.41}, "Pt": {"Vzz_1e21_V_per_m2": null}, "S": {"Vzz_1e21_V_per_m2": 1.4, "asymmetry": 0.42, "Vzz_axis": "along a", "isotope": "33S", "quadrupole_coupling_size_MHz": 2.35, "highest_NQR_line_MHz": 1.21}}}, "ground_state": {"method": "r²SCAN", "program": "dft", "energy_above_hull_meV_per_atom": 0, "magnetic_order": "none"}, "notes_on_the_results": {"notes": ["In 10²¹ V/m², Vzz comes out as −25.8 (asymmetry 0.76) at Pt. That isn't given as a value, since it's what is left of large parts that cancel, on which our codes have disagreed.", "By Löwdin's projections, S's p orbital along the axis of Vzz holds 1.52 electrons, and the two across it 1.52 each on average. These counts move charge from anions to cations, so they compare only between sites with like neighbours, and to about 0.03 electron. In our tests an imbalance of under 0.2 electron followed the gradient poorly.", "At Zr1 and Zr2, a coarser mesh of k-points may change the gradient by up to a quarter, or by 0.04 × 10²¹ V/m² where it is small.", "Where the asymmetry is near 1, Vzz's sign and axis say little."]}, "run_times": {"this_property": ["r²SCAN single point with electric field gradients, 2 runs (10 atoms): 12 s (960 k-points) and 24 s (2,160 k-points) on 16 vCPUs (AMD EPYC).", "r²SCAN single point (10 atoms, 450 k-points): 34 s on 4 vCPUs (AMD EPYC).", "Together these used 12 vCPU-minutes."]}}